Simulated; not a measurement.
{"formula": "Ru2O5", "space_group": "C2/c", "property": "surface energy and work function", "of": {"face": "(0 0 1)", "termination": "O, with O at 0.87 Å beneath it as cut"}, "method": {"name": "r²SCAN on a slab", "program": "dft", "known_error": "In our r²SCAN tests on four faces of Fe and Ni, work functions were 0.25 to 1.0 eV too low, and Fe's mean surface energy matched measurement; other magnets' are untested."}, "notes": ["The slab was started in the crystal's magnetic order, and no other was tried at the face.", "The surface stress is rough: in our test on one face of a metal, it went from 0.8 to 1.9 N/m with the mesh and the thickness.", "The moments are sizes, for each element's outermost atoms, however deep those lie. Each is within a sphere whose radius is about 0.4 of its atom's shortest bond, so a change in that bond at the face changes the value by that alone.", "The cut isn't flat, but goes round some atoms.", "The cut breaks 13.9 Ru–O (1.87 to 2.01 Å) bonds per nm², for the two new faces together.", "The slab is bare and stoichiometric. A learned potential (PET-OMat) chose its cut and starting positions, from which r²SCAN relaxed it. A reconstruction may have been missed, and no other thickness was tried.", "The remaining notes are on the crystal's structure and ground state.", "Without a U, r²SCAN can turn an insulating oxide or halide with moments into a metal.", "r²SCAN can give a metal moments that are too large, or that the real one lacks, and can choose the wrong order."], "caution": "The crystal's structure or ground state is in some doubt; see the notes after the results.", "values": {"surface_energy_J_per_m2": 1.43, "work_function_eV": 6.5, "tensile_surface_stress_averaged_over_directions_N_per_m": 1.0, "outer_atoms_move_out_from_slab_middle_A": {"O": 0.11}, "moment_within_spheres_of_topmost_atoms_μB": {"Ru": 0.37}, "their_moment_within_spheres_in_the_crystal_μB": {"Ru": 0.96}}, "structure": {"cell": {"a": 12.233, "b": 4.71, "c": 5.26, "beta": 102.38}, "sites": [["Ru", "8f", 0.1407, 0.2443, 0.2817], ["O", "4e", 0, 0.413, 0.25], ["O", "8f", 0.1019, 0.0674, 0.9633], ["O", "8f", 0.201, 0.4179, 0.6335]], "relaxed_in": "r²SCAN", "starting_structure": "a calculated one from the Alexandria database", "slab": {"atoms": 28, "thickness_A": 10.3, "surface_cell": {"a": 4.71, "b": 6.55, "gamma": 68.9}}}, "ground_state": {"method": "r²SCAN", "program": "dft", "energy_above_hull_meV_per_atom": 0, "magnetic_order": "antiferromagnetic"}, "notes_on_the_results": {"notes": ["Another cut of this face gives 1.38 J/m².", "The remaining notes are on the crystal's structure and ground state.", "The ground state leaves out spin–orbit coupling, which is strong on Ru, and can change or remove the moments, and with them the order and any gap."]}, "run_times": {"this_property": ["The learned potential PET-OMat, first guess at the structure, which DFT may not use (14 atoms): 12 s on 4 vCPUs (Intel Xeon).", "The learned potential PET-OMat, screening and relaxations of candidate slabs, 4 runs: from 68 s (at most 96 atoms, 1 face) to 7.3 min (at most 96 atoms, 13 faces) on 16 vCPUs (AMD EPYC), summing to 16 min.", "r²SCAN relaxation in a fixed cell (42 atoms, 40 k-points, spin-polarised, cell with vacuum, 7 steps): 1.7 min on 16 vCPUs (AMD EPYC).", "r²SCAN relaxation in a fixed cell (28 atoms, 56 k-points, spin-polarised, cell with vacuum, 6 steps): 5 s on one H100 GPU.", "r²SCAN single point, 2 runs (spin-polarised): 93 s (14 atoms, 1,440 k-points) and 2.4 min (42 atoms, 96 k-points, cell with vacuum) on 16 vCPUs.", "r²SCAN relaxation in a fixed cell, 6 runs (28 atoms, spin-polarised, cell with vacuum): from 62 s (56 k-points, 6 steps) to 99 s (48 k-points, 9 steps) on 16 vCPUs (AMD EPYC), summing to 8.4 min.", "r²SCAN single point, 6 runs (spin-polarised): from 71 s (14 atoms, 1,404 k-points) to 1.7 min (28 atoms, 108 k-points, cell with vacuum) on 16 vCPUs (AMD EPYC), summing to 8.5 min.", "Together these used 10 vCPU-hours and 5 s of an H100.", "These runs were for 5 cuts of its faces together."]}}